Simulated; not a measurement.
{"formula": "NaLi2AsO4", "space_group": "Pmn2_1", "property": "Seebeck coefficient against doping and temperature", "of": {"carriers": "electrons"}, "method": {"name": "Boltzmann equation at a constant relaxation time, on r²SCAN's bands with spin–orbit coupling", "program": "The DFT code and BoltzTraP2 26.3.1", "known_error": "In our only tests with gaps over 1 eV in r²SCAN, on three oxides and TiCoSb, whose gaps reach 2.2 eV, it fell short of all 14 measured coefficients, typically by a third."}, "notes": ["BoltzTraP2 interpolated the bands from 116 k-points that symmetry leaves distinct, and misses further points near the edges by about 1 meV.", "Each mass is that of one parabolic band with as many electrons and the same conductivity or Seebeck coefficient.", "The values without an axis are for grains of all orientations side by side.", "While one sign of carrier conducts, the coefficient depends on how the relaxation time changes with energy, and not on its length. The second set of values has scattering in proportion to the density of states, which in doped crystals missed measurements by more, nearly always falling short, and sometimes had the wrong sign.", "The highest power factor is sought among the dopings of 10¹⁷ to 10²¹ per cm³ that give the coefficient the carriers' own sign, and leave the Fermi level within 0.5 eV of the gap.", "Doping only moves the Fermi level in the static crystal's bands, which is crude at 10²¹ per cm³. Phonon drag and polarons are left out, and whether the crystal can be so doped or so heated isn't calculated.", "The remaining notes are on the crystal's structure and ground state.", "The gap in r²SCAN is typically 20 to 30% too narrow, by our tests."], "caution": "Some of these results are doubtful; see the notes after them.", "values": {"net_doping_per_cm3": [1e+18, 1e+19, 1e+20, 1e+21], "seebeck_coefficient_microvolt_per_K": {"300 K": [-411, -219, -72, null], "600 K": [-501, -306, -130, null], "900 K": [-555, -358, -173, null]}, "seebeck_coefficient_with_scattering_by_density_of_states_microvolt_per_K": {"300 K": [-361, -176, -47, null], "600 K": [-452, -258, -92, null], "900 K": [-504, -308, -128, null]}, "seebeck_coefficient_by_axis_microvolt_per_K": {"a": {"300 K": [-411, -220, -72, null], "600 K": [-501, -306, -130, null], "900 K": [-555, -358, -173, null]}, "b": {"300 K": [-411, -219, -72, null], "600 K": [-501, -305, -130, null], "900 K": [-555, -358, -173, null]}, "c": {"300 K": [-411, -219, -72, null], "600 K": [-501, -306, -130, null], "900 K": [-555, -358, -173, null]}}, "conductivity_over_relaxation_time_1e18_per_ohm_m_s": {"300 K": [0.053, 0.52, 5.0, null], "600 K": [0.051, 0.51, 4.9, null], "900 K": [0.049, 0.49, 4.8, null]}, "conductivity_over_relaxation_time_by_axis_1e18_per_ohm_m_s": {"a": {"300 K": [0.051, 0.5, 4.8, null], "600 K": [0.049, 0.49, 4.7, null], "900 K": [0.047, 0.47, 4.6, null]}, "b": {"300 K": [0.054, 0.54, 5.2, null], "600 K": [0.052, 0.52, 5.1, null], "900 K": [0.051, 0.51, 4.9, null]}, "c": {"300 K": [0.053, 0.53, 5.0, null], "600 K": [0.051, 0.51, 4.9, null], "900 K": [0.05, 0.49, 4.8, null]}}, "fermi_level_above_the_conduction_band_bottom_eV": {"300 K": [-0.06, 0.01, 0.14, null], "600 K": [-0.17, -0.05, 0.12, null], "900 K": [-0.31, -0.12, 0.1, null]}, "conductivity_mass_in_electron_masses": {"300 K": [0.54, 0.54, 0.56, null], "600 K": [0.55, 0.56, 0.57, null], "900 K": [0.57, 0.57, 0.59, null]}, "seebeck_mass_in_electron_masses": {"300 K": [0.53, 0.53, 0.54, null], "600 K": [0.53, 0.53, 0.54, null], "900 K": [0.54, 0.54, 0.54, null]}, "highest_power_factor_over_relaxation_time_1e10_W_per_m_K2_s": {"300 K": 3.0, "600 K": 8.3, "900 K": 15}, "doping_at_that_power_factor_per_cm3": {"300 K": 3e+19, "600 K": 9e+19, "900 K": 2e+20}, "seebeck_coefficient_at_that_power_factor_microvolt_per_K": {"300 K": -130, "600 K": -135, "900 K": -136}, "gap_of_these_bands_eV": 4.94}, "structure": {"cell": {"a": 6.999, "b": 5.174, "c": 5.025}, "sites": [["Na", "2a", 0, 0.2149, 0], ["Li", "4b", 0.2497, 0.3209, 0.4847], ["As", "2a", 0, 0.8105, 0.4751], ["O", "2a", 0, 0.1332, 0.5384], ["O", "2a", 0, 0.7691, 0.1399], ["O", "4b", 0.1977, 0.6722, 0.6044]], "relaxed_in": "r²SCAN", "starting_structure": "a calculated one from the Materials Project"}, "ground_state": {"method": "r²SCAN", "program": "dft", "energy_above_hull_meV_per_atom": 0, "magnetic_order": "none"}, "notes_on_the_results": {"notes": ["The bands have a gap of 4.94 eV, against a gap of 4.94 eV without spin–orbit coupling.", "Within 0.3 eV of their bottom, the conduction bands have minima at Γ (one valley).", "A null Seebeck coefficient at one doping is where the Fermi level would lie over 0.5 eV beyond the gap, which wasn't calculated."]}, "run_times": {"this_property": ["r²SCAN+SOC single point with band energies, 3 runs (16 atoms, 72 k-points): from 12 s (bands at 29 k-points) to 21 s (bands at 82 k-points) on 16 vCPUs (AMD EPYC), summing to 54 s.", "BoltzTraP2, band interpolation and Boltzmann transport (16 atoms, 26 bands, 116 irreducible k-points): 6 s on 4 vCPUs (AMD EPYC).", "BoltzTraP2, band interpolation and search for valleys (16 atoms, 26 bands, 116 irreducible k-points): 2 s on 4 vCPUs (AMD EPYC).", "Together these used 15 vCPU-minutes."]}}